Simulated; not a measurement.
{"formula": "AgAlP2S6", "space_group": "Fdd2", "property": "point defect", "of": {"defect": "Al vacancy"}, "method": {"name": "r²SCAN supercell at one k-point, searched from several starting structures in PBEsol, corrected for its size, and set against HSE06's band edges", "program": "VASP 6.6.1, with our DFT code for the band edges and the permittivity, and pydefect 0.10.1 for the correction", "known_error": "This sort of defect wasn't checked systematically, but donors' levels deeper than 0.1 eV were 0.4 eV from measured ones on average, and anion vacancies' 0.6 eV, and localised holes were up to 0.8 eV too deep; formation energies were 0.5 eV off for Schottky and Frenkel pairs, nearly all in halides, and a like calculation of neutral oxygen vacancies was 0.8 eV off."}, "notes": ["Charges from +3 to −3 were calculated, in a supercell of 60 atoms whose images lie 10.8 Å apart. There, at one mean-value k-point, away from Γ, VASP relaxed 27 defect structures with PBEsol, and then, with r²SCAN, the best at each charge that the defect held. A relaxation stops, often at its first step in the second functional, once it is predicted to gain under 4 meV more in the first or 8 meV in the second, and that gain is counted. One that runs out of steps may have up to 50 meV left. The size correction (after Kumagai and Oba) uses a static permittivity of 7.4 to 12.9 by axis.", "The remaining notes are on the crystal's structure and ground state.", "r²SCAN puts Cu's and Ag's filled d levels too high, so such a compound's gap is typically 0.6 to 1.1 eV too narrow, and can close."], "caution": "Some of these results are doubtful; see the notes after them.", "structure": {"cell": {"a": 7.941, "b": 10.835, "c": 20.786}, "sites": [["Ag", "8a", 0, 0, 0], ["Al", "8a", 0, 0, 0.3304], ["P", "16b", 0.1132, 0.4408, 0.671], ["S", "16b", 0.0054, 0.2762, 0.8421], ["S", "16b", 0.0205, 0.2442, 0.5043], ["S", "16b", 0.0297, 0.265, 0.6643]], "relaxed_in": "r²SCAN", "starting_structure": "a guess, made by putting other elements into another crystal's structure, and relaxing or resizing it with learned potentials"}, "values": {"host_band_gap_eV": 3.16, "stable_charges": [0, -3], "further_charges_may_be_stable": true, "transition_levels": [{"charges": "0/-3", "above_valence_band_eV": null, "below_conduction_band_eV": null}], "formation_energy_with_fermi_level_at_valence_band_top_eV": {"+2": 2.81, "+1": 3.15, "0": 2.67, "-1": 3.76, "-3": 5.95}, "formation_energy_with_fermi_level_in_mid_gap_eV": 1.2, "growth_for_these_energies": {"favours_the_defect": "most", "chemical_potentials_from_elements_at_0_K_eV": {"Al": -3.27}, "in_equilibrium_with": ["solid AlPS₄ from the Materials Project", "solid P₄S₁₀ from the Materials Project", "solid Ag₄P₂S₇ from the Materials Project"]}, "opposite_growth": {"chemical_potentials_from_elements_at_0_K_eV": {"Al": -2.53}, "in_equilibrium_with": ["solid AlPS₄ from the Materials Project", "solid AgP₁₀ (structure by analogy)", "solid AgAlS₂ from the Materials Project"], "adds_to_formation_energy_eV": 0.74}, "unpaired_electrons": {"0": 1, "-3": 0}, "capture_of_a_carrier": {"charge_before": 0, "captures": "electron", "zero_phonon_line_eV": 2.06, "relaxation_energy_eV": 0.4, "mean_phonon_energy_meV": 44, "huang_rhys_factor": null, "classical_barrier_to_nonradiative_capture_eV": 1.74, "emission_peak_if_radiative_eV": 1.66, "emission_width_at_300_K_eV": 0.38}}, "ground_state": {"method": "r²SCAN", "program": "our DFT code", "energy_above_hull_meV_per_atom": 0, "magnetic_order": "none"}, "notes_on_the_results": {"notes": ["Aligned by the mean electrostatic potential, HSE06's valence-band top lies 0.50 eV below r²SCAN's, and its conduction-band bottom 0.20 eV above r²SCAN's, whose gap is 2.46 eV with the supercell's settings. Unless it is said below, a deep level stays put while those edges move, so its depth changes by that edge's shift.", "It isn't known whether the defect can turn positive, since no starting structure put a second hole into the first one's distortion. It isn't clear whether one of its orbitals shifts with a band edge from r²SCAN to HSE06, which leaves its acceptor level unsettled.", "At a charge of −1, its 6 nearest S (at first 2.41 to 2.48 Å away) move by up to 0.4 Å outwards and 0.7 Å inwards, and two S have formed a bond of 2.15 Å. At a charge of −3, its 6 nearest S (at first 2.41 to 2.48 Å away) move by 0.1 to 0.3 Å outwards. At a charge of 0 the defect has the localised hole. 37% of its orbital is on one Ag, with 39% in all on two S nearby. The Ag's 5 bonds to S, of 2.57 to 3.09 Å, change by between −0.37 and +0.09 Å. The Ag moves 0.20 Å relative to those neighbours.", "At a charge of 0 the defect can capture an electron from the conduction-band bottom, which frees 2.06 eV. The atoms then move, by 4.9 amu^½ Å in mass-weighted distance, and give 0.40 eV to phonons, so the emission peaks at 1.66 eV. Of that relaxation, 0.16 eV is the correction for the cell's size, mostly for the ions' polarisation beyond it. The motion and its forces are only those within the cell. By the forces that set off that motion, the phonons' mean energy is 44 meV, and so the Huang–Rhys factor is 9.0. That makes the band 0.31 eV wide at half its height in the cold, and 0.38 eV at 300 K. The two states' parabolas cross 1.7 eV up, which is the classical barrier to capture without light. Any error in HSE06's gap passes into these energies. This capture is at the level (0/−1), 1.10 eV above the valence-band top and 2.06 eV below the conduction-band bottom. That isn't among the levels above, since the state at a charge of −1 misses being stable by 0.00 eV where it comes nearest. In that state, its 6 nearest S (at first 2.41 to 2.48 Å away) move by up to 0.4 Å outwards and 0.7 Å inwards, and two S have formed a bond of 2.15 Å. Stiff modes rule the phonons' mean energy, and far softer ones the atoms' motion, so that Huang–Rhys factor can't be trusted. The electron is taken from its band's edge, though by this method it first traps itself in this crystal, by perhaps 0.22 eV, which would lower the zero-phonon line by as much. In our tests in GaN, this method's emission peaks were 0.15 to 0.9 eV too low.", "Two or more of the vacancy's holes can bond the anions around it in many ways, and the search began from few of those. In our tests on cations' vacancies a wider one lowered some states by over 1 eV, and changed the stable charges of 25 of 38, mostly by adding a positive one low in the gap. So at the charges that hold that many holes the energy may be too high, and a stable charge or a level may be missing or wrong. The charge +1 would be stable if its energy weren't taken to move with the valence-band top from r²SCAN to HSE06. In our runs HSE06 gave about two thirds of such defects a positive charge, so any level near that band may be wrong, and +1 may be stable. By this method a hole also traps itself in the perfect crystal, by perhaps 0.26 eV, so no more than the rest of its depth binds it to the defect.", "These numbers aren't settled, and are only for information. With the Fermi level at the valence-band top, the formation energy came out at 3.13 eV at a charge of +3 and 4.86 eV at −2. Counted from the valence-band top, the runs put the level (0/−3) at 1.09 eV.", "With the Fermi level less than 1.18 eV below the conduction-band bottom its energy is below zero, so it would form until it had pushed the Fermi level back.", "At a charge of +2 and +1, where it isn't stable, the last carriers may be the band's own, which only so small a cell holds near the defect. The size correction reaches 2.0 eV, so the energy at a charge of −3 is less sure. HSE06 often makes so wide a gap too narrow, by a few tenths of an eV or, in the widest, by over 2 eV, so levels may lie further from one edge or both than is given, and one just inside the true gap may be missed. The edges' error also passes into the formation energies of charged states, and of those with a shallow or localised carrier.", "The remaining notes are on the crystal's structure and ground state.", "Only estimates put some other structures of this formula higher, so one may still be lower. They rest on stored DFT results in our DFT code's r²SCAN+rVV10, shifted by a fit to the scale of our DFT code's r²SCAN. Only the shift depends on structures that a learned potential relaxed."]}, "run_times": {"this_property": ["Our DFT code, r²SCAN single point (20 atoms, 32 k-points): 20 s on 4 vCPUs (Intel Xeon).", "Our DFT code, HSE06 single point with band energies (20 atoms, 32 k-points, bands at 1 k-point): 3.0 min on 16 vCPUs (Intel Xeon).", "Our DFT code, r²SCAN single point with band energies (20 atoms, 63 k-points, bands at 4 k-points): 21 s on 4 vCPUs (Intel Xeon).", "Our DFT code, r²SCAN DFPT Γ-point phonons, permittivity and Born charges with their ground state (20 atoms, 32 k-points, further k-points of its own for the field's response): 69 s on 16 vCPUs (Intel Xeon).", "pydefect, finite-size charge corrections, 51 runs: 2 to 5 s each on 4 vCPUs (AMD EPYC), summing to 2.6 min.", "Its runs, timed or not, include those on the perfect crystal, and any on an element, but not those behind its hull of competing phases."]}}